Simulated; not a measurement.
{"formula": "Mg6PdCu", "space_group": "I4/mmm", "property": "orbital make-up of the electronic states", "method": {"name": "r²SCAN, with Löwdin's projections of the states", "program": "our DFT code", "known_error": "In our tests on 61 crystals, our DFT code and VASP agreed within 0.05 eV on a centre and 1 point on a share nine times in ten, but another choice of orbitals often changes a share by 10 to 60% of itself, and typically moves a centre by 0.1 eV, or by 0.3 for an early metal's d and 0.7 for a metal's p."}, "notes": ["Our DFT code projects the states on free atoms' orbitals, made orthogonal by Löwdin's method, and our own script averages over energy, so counts and shares are approximate.", "A shell's centre is the mean energy of the middle 80% of its filled states, over all its element's atoms, and its marks are the means around their 10% and 90% points. Its count includes its share of the bonds, so a formally empty shell has one too.", "Energies are from the Fermi level, and states are counted down to −12 eV. A shell may have gaps between its marks, so its centre is a mean and needn't be a level. Weight in a distant band can pull a mark far out, and the centre too.", "Densities of states are of both spins, and are converged to about 5%, except beside narrow peaks and in dips. Those at the Fermi level are averaged over about 0.1 eV, so beside a steep edge they take in its tail."], "caution": "Some of these results are doubtful; see the notes after them.", "structure": {"cell": {"a": 4.565, "c": 14.413}, "sites": [["Mg", "4e", 0, 0, 0.2485], ["Mg", "8g", 0, 0.5, 0.1033], ["Pd", "2a", 0, 0, 0], ["Cu", "2b", 0, 0, 0.5]], "relaxed_in": "r²SCAN", "starting_structure": "a calculated one from the Alexandria database"}, "values": {"filled_shells": {"Pd 4d": {"electrons_per_atom": 9.7, "centre_eV": -3.37, "lower_mark_eV": -4.2, "upper_mark_eV": -2.3}, "Cu 3d": {"electrons_per_atom": 9.9, "centre_eV": -3.16, "lower_mark_eV": -3.8, "upper_mark_eV": -2.7}}, "states_at_the_fermi_level_per_eV_per_atom": 0.28, "mean_states_per_eV_per_atom_in_ranges_from_the_fermi_level": {"−1.5 to 0 eV": 0.36, "−0.3 to 0 eV": 0.3, "0 to 0.3 eV": 0.28, "0 to 1.5 eV": 0.31}, "shares_at_the_fermi_level_percent": {"Pd 4d": 4, "Cu 3d": 2, "the rest": 94}, "states_at_the_fermi_level_per_eV_per_atom_of_its_element": {"Pd 4d": 0.099, "Cu 3d": 0.044}}, "ground_state": {"method": "r²SCAN", "program": "our DFT code", "energy_above_hull_meV_per_atom": 41, "magnetic_order": "none"}, "notes_on_the_results": {"notes": ["Within 1.5 eV of the Fermi level the density of states, per eV and atom and averaged over about 0.1 eV, is highest (0.42) at −1.30 eV. Within 1.5 eV of the Fermi level it is lowest (0.27) at +0.20 eV.", "The rest of the states lies in shells that aren't named, such as most elements' outer s, or in no orbital, as between the atoms. At the Fermi level it is so large that the named shells are a poor description. Most metals' empty p shells aren't projected on, so their neighbours' counts and shares take in part of that weight."]}, "run_times": {"this_property": ["Our DFT code, r²SCAN single point with density of states (8 atoms, 8×8×8 k-mesh, 15×15×15 k-mesh for the density of states): 13 s on 16 vCPUs (AMD EPYC)."]}}